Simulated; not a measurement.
{"formula": "CsLi(NH2)2", "space_group": "P6_222", "property": "Seebeck coefficient against doping and temperature", "of": {"carriers": "electrons"}, "method": {"name": "Boltzmann equation at a constant relaxation time, on HSE06's bands with spin–orbit coupling, as our own script fitted them to its levels and r²SCAN's", "program": "The DFT code and BoltzTraP2 26.3.1", "known_error": "In our only tests with gaps over 1 eV in r²SCAN, on three oxides and TiCoSb, whose gaps reach 2.2 eV, it fell short of all 14 measured coefficients, typically by a third. Our checks add no k-points between the lines that a note describes, so a value can occasionally be off by several times what they show, above all where many bands cross near an edge, as in a supercell."}, "notes": ["Each mass is that of one parabolic band with as many electrons and the same conductivity or Seebeck coefficient.", "The values without an axis are for grains of all orientations side by side.", "While one sign of carrier conducts, the coefficient depends on how the relaxation time changes with energy, and not on its length. The second set of values has scattering in proportion to the density of states, which in doped crystals missed measurements by more, nearly always falling short, and sometimes had the wrong sign.", "The highest power factor is sought among the dopings of 10¹⁷ to 10²¹ per cm³ that give the coefficient the carriers' own sign, and leave the Fermi level within 0.5 eV of the gap.", "Doping only moves the Fermi level in the static crystal's bands, which is crude at 10²¹ per cm³. Phonon drag and polarons are left out, and whether the crystal can be so doped or so heated isn't calculated.", "The remaining notes are on the crystal's structure and ground state.", "The gap in r²SCAN is typically 20 to 30% too narrow, by our tests."], "caution": "Some of these results are doubtful; see the notes after them.", "values": {"net_doping_per_cm3": [1e+18, 1e+19, 1e+20, 1e+21], "seebeck_coefficient_microvolt_per_K": {"300 K": [-394, -204, -64, null], "600 K": [-484, -289, -118, null], "900 K": [-538, -341, -159, null]}, "seebeck_coefficient_with_scattering_by_density_of_states_microvolt_per_K": {"300 K": [-350, -163, -39, null], "600 K": [-436, -242, -79, null], "900 K": [-486, -290, -113, null]}, "seebeck_coefficient_by_axis_microvolt_per_K": {"a": {"300 K": [-394, -204, -64, null], "600 K": [-484, -289, -118, null], "900 K": [-539, -342, -160, null]}, "c": {"300 K": [-393, -203, -63, null], "600 K": [-483, -288, -116, null], "900 K": [-536, -340, -157, null]}}, "conductivity_over_relaxation_time_1e18_per_ohm_m_s": {"300 K": [0.06, 0.59, 5.6, null], "600 K": [0.058, 0.57, 5.5, null], "900 K": [0.055, 0.55, 5.3, null]}, "conductivity_over_relaxation_time_by_axis_1e18_per_ohm_m_s": {"a": {"300 K": [0.062, 0.62, 5.8, null], "600 K": [0.06, 0.6, 5.7, null], "900 K": [0.058, 0.57, 5.5, null]}, "c": {"300 K": [0.056, 0.55, 5.1, null], "600 K": [0.053, 0.53, 5.0, null], "900 K": [0.051, 0.51, 4.8, null]}}, "fermi_level_above_the_conduction_band_bottom_eV": {"300 K": [-0.05, 0.02, 0.16, null], "600 K": [-0.16, -0.04, 0.15, null], "900 K": [-0.29, -0.11, 0.12, null]}, "conductivity_mass_in_electron_masses": {"300 K": [0.47, 0.47, 0.5, null], "600 K": [0.49, 0.49, 0.52, null], "900 K": [0.51, 0.51, 0.53, null]}, "seebeck_mass_in_electron_masses": {"300 K": [0.46, 0.46, 0.47, null], "600 K": [0.46, 0.47, 0.47, null], "900 K": [0.47, 0.47, 0.48, null]}, "highest_power_factor_over_relaxation_time_1e10_W_per_m_K2_s": {"300 K": 2.8, "600 K": 7.6, "900 K": 14}, "doping_at_that_power_factor_per_cm3": {"300 K": 3e+19, "600 K": 7e+19, "900 K": 1e+20}, "seebeck_coefficient_at_that_power_factor_microvolt_per_K": {"300 K": -132, "600 K": -137, "900 K": -139}, "gap_of_these_bands_eV": 3.67}, "structure": {"cell": {"a": 6.319, "c": 8.3}, "sites": [["Cs", "3c", 0.5, 0, 0], ["Li", "3b", 0, 0, 0.5], ["N", "6i", 0.1439, 0.2878, 0], ["H", "12k", 0.0957, 0.4039, 0.052]], "relaxed_in": "r²SCAN", "starting_structure": "a calculated one from the Materials Project"}, "ground_state": {"method": "r²SCAN", "program": "dft", "energy_above_hull_meV_per_atom": 0, "magnetic_order": "none"}, "notes_on_the_results": {"notes": ["The bands are r²SCAN's, corrected by a fit to HSE06's own levels at 36 k-points. Near the edges the fit misses a point that is left out of it by about 1 meV, on average.", "The bands have a gap of 3.67 eV, against a gap of 2.86 eV in r²SCAN with spin–orbit coupling.", "Within 0.3 eV of their bottom, the conduction bands have minima at Γ (one valley).", "The sums count the calculated bands' states within 1.2 eV of the band edges, with BoltzTraP2's limit on the Fermi function's argument (fd._FD_XMAX) set to 60. For the second set, our script finds the mean squared velocity at each energy in bins of 0.005 meV, on up to eight randomly shifted k-meshes.", "BoltzTraP2 interpolated the bands from 165 k-points that symmetry leaves distinct, and misses further points near the edges by about 1 meV. The crystal's lattice planes lie up to 8.3 Å apart, so each k-point near a band edge was put on a line of 20 across the zone, at right angles to those planes. As a check, the sums were repeated with lines of half as many, and with a Fourier series that is smoother from one line to the next, each time with other random shifts. That changes the given tables of Seebeck coefficients and conductivities by 3% or less, with a coefficient's size taken as at least 86 μV/K and at most 500.", "A null Seebeck coefficient at one doping is where the Fermi level would lie over 0.5 eV beyond the gap, which wasn't calculated."]}, "run_times": {"this_property": ["r²SCAN+SOC single point with band energies, 3 runs (24 atoms, 48 k-points): from 10 s (bands at 6 k-points) to 23 s (bands at 63 k-points) on 16 vCPUs (Intel Xeon), summing to 50 s.", "Gaussian-process model of a hybrid's correction to the bands, 3 runs: 1 to 2 s each on 4 vCPUs, summing to 4 s.", "HSE06+SOC single point with band energies, 2 runs (24 atoms, 3×3×3 k-mesh, light settings): 3.3 min (bands at 12 k-points) and 6.0 min (bands at 18 k-points) on 16 vCPUs (Intel Xeon).", "r²SCAN+SOC single point with band energies (24 atoms, 48 k-points, bands at 127 k-points): 2.0 min on 16 vCPUs (Intel Xeon).", "BoltzTraP2, band interpolation and Boltzmann transport, 3 runs (24 atoms, 16 bands): from 34 s (165 irreducible k-points) to 39 s (90 irreducible k-points) on 4 vCPUs (AMD EPYC), summing to 1.9 min.", "BoltzTraP2, band interpolation and search for valleys (24 atoms, 16 bands, 44 irreducible k-points): 5 s on 4 vCPUs (AMD EPYC).", "Together these used 3.4 vCPU-hours."]}}